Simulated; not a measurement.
{"formula": "Cs3SbTe4", "space_group": "I-43m", "property": "relaxed structure and formation energy", "method": {"name": "r²SCAN+rVV10", "program": "dft"}, "notes": ["A learned potential took the relaxation's first steps, and DFT finished it. No distortion of lower symmetry was looked for, except any that an order of spins or orbitals brings, so the crystal may be unstable against one.", "The values with spin–orbit coupling rest on a further run, with no atom moved. All the others leave it out.", "The hull is built from a list of measured and predicted phases of these elements, in the same method. Most of those were relaxed by a learned potential and then loosely by DFT, which in a few left the potential's cell as it was.", "The formation energy is relative to bcc Cs, rhombohedral Sb and trigonal Te.", "Our list of phases has no other structure of this formula, so none was compared.", "Without spin–orbit coupling, a narrow gap in r²SCAN+rVV10 of a compound of Sb, Te, Hg or Tl can be too wide as well as too narrow.", "With spin–orbit coupling a gap in r²SCAN+rVV10 is usually too narrow, so it needn't be nearer the real one than the gap without."], "values": {"formation_energy_eV_per_atom": -0.84, "energy_above_hull_meV_per_atom": 37, "cohesive_energy_eV_per_atom": 2.73, "band_gap_eV": 1.01, "gap_is_direct": true, "least_direct_gap_eV": 1.01, "density_g_per_cm3": 4.6, "volume_Å3_per_atom": 46.5, "magnetic_order": "none", "formation_energy_with_spin_orbit_eV_per_atom": -0.843, "band_gap_with_spin_orbit_eV": 0.89, "least_direct_gap_with_spin_orbit_eV": 0.94, "dimensions_of_bonding": 3, "is_polar": false, "nearest_neighbours_Å": {"Sb–Te": 2.75, "Cs–Te": 3.7}, "neighbours": {"Cs": "8 Te (4 at 3.70 and 4 at 4.45 Å) [CsTe₈ triangular dodecahedron]", "Sb": "4 Te at 2.75 Å [SbTe₄ tetrahedron]", "Te": "1 Sb at 2.75 Å and 6 Cs (3 at 3.70 and 3 at 4.45 Å)"}, "lowest_mixture_of_other_formulas": [{"formula": "Cs3SbTe3", "space_group": "P2_13", "share_of_atoms": 0.438, "formation_energy_eV_per_atom": -0.978, "structure_is_by_analogy": true}, {"formula": "Cs2Te3", "space_group": "Cmc2_1", "share_of_atoms": 0.312, "formation_energy_eV_per_atom": -0.924, "structure_is_from": "the Materials Project"}, {"formula": "CsSbTe2", "space_group": "P2_1/c", "share_of_atoms": 0.25, "formation_energy_eV_per_atom": -0.643, "structure_is_by_analogy": true}], "energy_above_that_mixture_meV_per_atom": 37}, "structure": {"cell": {"a": 9.061}, "sites": [["Cs", "6b", 0, 0.5, 0.5], ["Sb", "2a", 0, 0, 0], ["Te", "8c", 0.1752, 0.1752, 0.1752]], "relaxed_in": "r²SCAN+rVV10", "before_relaxation": {"source": "a calculated one from the Alexandria database", "space_group": "I-43m", "cell": {"a": 9.325}, "sites": [["Cs", "6b", 0, 0.5, 0.5], ["Sb", "2a", 0, 0, 0], ["Te", "8c", 0.1716, 0.1716, 0.1716]]}}, "notes_on_the_results": {"notes": ["No moments survive from a start with parallel spins.", "The band gap is direct, at H."], "on_the_method": {"known_error": "On compounds with a large volume per atom in our tests, it missed measured formation enthalpies by 0.06 eV per atom and volumes by 1.7% on average. Its competing phases and elements may have used any of our builds. Put on one zero, their energies agreed within 0.13 meV per atom in nine of ten, but about one magnetic run in fifty ended in another state."}}, "run_times": {"relaxation_and_ground_state": ["The learned potential PET-MAD, first guess at the structure, which DFT may not use (8 atoms): 12 s on 4 vCPUs (AMD EPYC).", "r²SCAN+rVV10 single point, 2 runs (8 atoms, 3×3×3 k-mesh): 5 s and 15 s (spin-polarised) on 4 vCPUs (AMD EPYC).", "r²SCAN+rVV10 relaxation (8 atoms, 3×3×3 k-mesh, 5 steps): 15 s on 4 vCPUs (Intel Xeon).", "r²SCAN+rVV10 relaxation (8 atoms, 5×5×5 k-mesh, 2 steps): 6 s on 16 vCPUs (Intel Xeon).", "r²SCAN+rVV10 single point with band energies, 2 runs (8 atoms, 3×3×3 k-mesh): 7 s (bands at 2 k-points) and 16 s (bands at 20 k-points) on 4 vCPUs.", "r²SCAN+rVV10+SOC single point with band energies, 2 runs (8 atoms, 3×3×3 k-mesh): 8 s (bands at 6 k-points) and 10 s (with a search for the band edges over many further k-points) on 16 vCPUs.", "Together these used 11 vCPU-minutes."]}}